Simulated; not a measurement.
{"series": "Wet etching by H₃PO₄, with no further water molecules: Si–NHSiH₃, with NH₂ or F on the centre", "what_changes": "the number of F groups on the centre", "about": "These values are gathered from the members' own records, and the series may have further members that aren't given here. A pair of members is compared in the methods that have both. The methods disagree on it if two put it in opposite orders, each by more than any stated margin, and it's otherwise too close to tell if one is within that margin. Signs are counted likewise. A percentage is null where the mean size is within the margin. Agreement between methods doesn't show that they're right.", "quantities": [{"quantity": "the free-energy barrier at 25 °C, in kJ/mol, as the largest rise from the separate reactants, their complex or an intermediate", "methods_and_checks": ["Each cluster is a free molecule, whose name gives the bond that breaks after a dash, or as atoms 1 and 2 of its SMILES, and one step's rate isn't a film's etch rate. The functionals' values are def2-TZVPD single points by PySCF 2.15.1, in SMD water unless another continuum is named, on B3LYP-D4's structures, which a learned potential proposed, and with B3LYP-D4's vibrations. Any CCSD(T) is Psi4 1.11's DLPNO, with MP2's correction to the basis limit and ωB97M-V's solvation. The separate reactants are the cluster alone, and the etchant with its waters, each at 1 mol/L but for water, which is pure. Every method's barrier is along the path whose top is the lowest found by ωB97M-V, though it may start from a minimum beside that path, and every method's highest free energy is on that same path, which needn't be the lowest by the other methods. These calculations missed their check against measurements. ωB97M-V's barriers are 13 kJ/mol (17%) off on average for molecules in water, and order 49 of 53 clearly different pairs rightly, but its differences are about as far off as the measured ones are large. Against films' etch rates it's 27 kJ/mol (30%) off for Si, Ge and their compounds, and 44 (54%) too low for metals' oxides. It orders only 24 of 35 clear pairs of films rightly, and wrongly makes nitride faster than silica in dilute HF, and Ge slower than Si in H₂O₂."]}, {"quantity": "the path's highest free energy above the separate reactants at 25 °C, in kJ/mol", "methods_and_checks": ["Each cluster is a free molecule, whose name gives the bond that breaks after a dash, or as atoms 1 and 2 of its SMILES, and one step's rate isn't a film's etch rate. The functionals' values are def2-TZVPD single points by PySCF 2.15.1, in SMD water unless another continuum is named, on B3LYP-D4's structures, which a learned potential proposed, and with B3LYP-D4's vibrations. Any CCSD(T) is Psi4 1.11's DLPNO, with MP2's correction to the basis limit and ωB97M-V's solvation. The separate reactants are the cluster alone, and the etchant with its waters, each at 1 mol/L but for water, which is pure. Every method's barrier is along the path whose top is the lowest found by ωB97M-V, though it may start from a minimum beside that path, and every method's highest free energy is on that same path, which needn't be the lowest by the other methods. These calculations missed their check against measurements. ωB97M-V's barriers are 13 kJ/mol (17%) off on average for molecules in water, and order 49 of 53 clearly different pairs rightly, but its differences are about as far off as the measured ones are large. Against films' etch rates it's 27 kJ/mol (30%) off for Si, Ge and their compounds, and 44 (54%) too low for metals' oxides. It orders only 24 of 35 clear pairs of films rightly, and wrongly makes nitride faster than silica in dilute HF, and Ge slower than Si in H₂O₂."], "members": [{"member": "Si(NH₂)₂F–NHSiH₃", "ωB97M-V": 0.3, "PBE0-D3(BJ)": -3.2, "r²SCAN-D4": -4.4, "LC-ωPBE-D3(BJ)": -3.1, "CCSD(T)": 3.5, "ωB97M-V in C-PCM": 7.4}, {"member": "SiF₃–NHSiH₃", "ωB97M-V": 30.2, "PBE0-D3(BJ)": 29.7, "r²SCAN-D4": 28.2, "LC-ωPBE-D3(BJ)": 30.2, "CCSD(T)": 38.2, "ωB97M-V in C-PCM": 32.1}], "agreement": {"margin": 4.0, "all methods": {"on_each_member's_sign": {"agree": 1, "disagree": 1}, "on_each_pair's_order": {"agree": 1, "disagree": 0}}, "PBE0-D3(BJ) against ωB97M-V": {"on_each_member's_sign": {"agree": 1, "disagree": 0, "too_close_to_tell": 1}, "on_each_pair's_order": {"agree": 1, "disagree": 0}, "mean_difference": -2.0, "mean_absolute_difference_as_percent_of_the_mean_size": 13.1, "mean_absolute_difference_in_changes_between_members_as_percent_of_their_mean_size": 10.0}, "r²SCAN-D4 against ωB97M-V": {"on_each_member's_sign": {"agree": 1, "disagree": 0, "too_close_to_tell": 1}, "on_each_pair's_order": {"agree": 1, "disagree": 0}, "mean_difference": -3.35, "mean_absolute_difference_as_percent_of_the_mean_size": 22.0, "mean_absolute_difference_in_changes_between_members_as_percent_of_their_mean_size": 9.0}, "LC-ωPBE-D3(BJ) against ωB97M-V": {"on_each_member's_sign": {"agree": 1, "disagree": 0, "too_close_to_tell": 1}, "on_each_pair's_order": {"agree": 1, "disagree": 0}, "mean_difference": -1.7, "mean_absolute_difference_as_percent_of_the_mean_size": 11.1, "mean_absolute_difference_in_changes_between_members_as_percent_of_their_mean_size": 11.4}, "CCSD(T) against ωB97M-V": {"on_each_member's_sign": {"agree": 1, "disagree": 0, "too_close_to_tell": 1}, "on_each_pair's_order": {"agree": 1, "disagree": 0}, "mean_difference": 5.6, "mean_absolute_difference_as_percent_of_the_mean_size": 36.7, "mean_absolute_difference_in_changes_between_members_as_percent_of_their_mean_size": 16.1}, "ωB97M-V in C-PCM against ωB97M-V": {"on_each_member's_sign": {"agree": 1, "disagree": 0, "too_close_to_tell": 1}, "on_each_pair's_order": {"agree": 1, "disagree": 0}, "mean_difference": 4.5, "mean_absolute_difference_as_percent_of_the_mean_size": 29.5, "mean_absolute_difference_in_changes_between_members_as_percent_of_their_mean_size": 17.4}}}, {"quantity": "the free energy of the whole reaction with the neutral reagent, between separate molecules with no explicit water at 25 °C, in kJ/mol", "methods_and_checks": ["Each cluster is a free molecule, whose name gives the bond that breaks after a dash, or as atoms 1 and 2 of its SMILES, and one step's rate isn't a film's etch rate. The functionals' values are def2-TZVPD single points by PySCF 2.15.1, in SMD water unless another continuum is named, on B3LYP-D4's structures, which a learned potential proposed, and with B3LYP-D4's vibrations. Any CCSD(T) is Psi4 1.11's DLPNO, with MP2's correction to the basis limit and ωB97M-V's solvation. The separate reactants are the cluster alone, and the etchant with its waters, each at 1 mol/L but for water, which is pure.", "Against eight measured equilibria, ωB97M-V's net reactions are 28 kJ/mol (109%) too favourable for the four in which HF replaces a borate's OH, and 6 (47%) off on average for the rest."], "members": [{"member": "Si(NH₂)₂F–NHSiH₃", "note": "The form of N[Si](N)(F)OP(=O)(O)O that is used has NH₃(Si) and O(P) in place of the named form's NH₂(Si) and OH(P), since none was found that is clearly lower by ωB97M-V.", "ωB97M-V": -40.1, "PBE0-D3(BJ)": -42.3, "r²SCAN-D4": -47.0, "LC-ωPBE-D3(BJ)": -41.7, "CCSD(T)": -40.8, "ωB97M-V in C-PCM": -34.5}, {"member": "SiF₃–NHSiH₃", "ωB97M-V": -6.0, "PBE0-D3(BJ)": -4.5, "r²SCAN-D4": -9.4, "LC-ωPBE-D3(BJ)": -3.5, "CCSD(T)": -8.1, "ωB97M-V in C-PCM": -10.7}], "agreement": {"margin": 4.0, "all methods": {"on_each_member's_sign": {"agree": 1, "disagree": 0, "too_close_to_tell": 1}, "on_each_pair's_order": {"agree": 1, "disagree": 0}}, "PBE0-D3(BJ) against ωB97M-V": {"on_each_member's_sign": {"agree": 2, "disagree": 0}, "on_each_pair's_order": {"agree": 1, "disagree": 0}, "mean_difference": -0.35, "mean_absolute_difference_as_percent_of_the_mean_size": 8.0, "mean_absolute_difference_in_changes_between_members_as_percent_of_their_mean_size": 10.9}, "r²SCAN-D4 against ωB97M-V": {"on_each_member's_sign": {"agree": 2, "disagree": 0}, "on_each_pair's_order": {"agree": 1, "disagree": 0}, "mean_difference": -5.15, "mean_absolute_difference_as_percent_of_the_mean_size": 22.3, "mean_absolute_difference_in_changes_between_members_as_percent_of_their_mean_size": 10.3}, "LC-ωPBE-D3(BJ) against ωB97M-V": {"on_each_member's_sign": {"agree": 1, "disagree": 0, "too_close_to_tell": 1}, "on_each_pair's_order": {"agree": 1, "disagree": 0}, "mean_difference": 0.45, "mean_absolute_difference_as_percent_of_the_mean_size": 8.9, "mean_absolute_difference_in_changes_between_members_as_percent_of_their_mean_size": 12.0}, "CCSD(T) against ωB97M-V": {"on_each_member's_sign": {"agree": 2, "disagree": 0}, "on_each_pair's_order": {"agree": 1, "disagree": 0}, "mean_difference": -1.4, "mean_absolute_difference_as_percent_of_the_mean_size": 6.1, "mean_absolute_difference_in_changes_between_members_as_percent_of_their_mean_size": 4.1}, "ωB97M-V in C-PCM against ωB97M-V": {"on_each_member's_sign": {"agree": 2, "disagree": 0}, "on_each_pair's_order": {"agree": 1, "disagree": 0}, "mean_difference": 0.45, "mean_absolute_difference_as_percent_of_the_mean_size": 22.3, "mean_absolute_difference_in_changes_between_members_as_percent_of_their_mean_size": 30.2}}}]}